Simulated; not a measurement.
{"formula": "Rb2UPuO6", "space_group": "Fm-3m", "property": "band gap", "method": {"name": "HSE06, without phonons or spin–orbit coupling", "program": "dft", "known_error": "We have no test on such magnets, and in our tests on four magnetic dioxides of actinides HSE06 missed the measured gap by 0.3 eV on average."}, "notes": ["The least direct gap is taken within one spin.", "Spin–orbit coupling, which is left out, splits a partly filled f shell, and may change this gap markedly.", "The remaining notes are on the crystal's structure and ground state.", "A partly filled 5f shell has several states in r²SCAN, and a calculation can end in one that is up to 0.1 eV per atom above the lowest, with another gap and another ranking of the magnetic orders.", "r²SCAN puts the filled 5f levels of plutonium too high and the empty ones too low, so the real gap may be much wider than r²SCAN's, as it was by 1.5 to 2 eV in our tests of three dioxides.", "r²SCAN can choose the wrong magnetic order, or give one to a crystal that really has none."], "caution": "The crystal's structure or ground state is in some doubt; see the notes after the results.", "values": {"band_gap_eV": 2.85, "gap_type": "indirect", "valence_top_at": "L", "conduction_bottom_at": "Γ", "least_direct_gap_eV": 3.22, "least_direct_gap_at": "L", "band_gap_with_spin_orbit_eV": null}, "structure": {"cell": {"a": 8.669}, "sites": [["Rb", "8c", 0.25, 0.25, 0.25], ["U", "4a", 0, 0, 0], ["Pu", "4b", 0.5, 0.5, 0.5], ["O", "24e", 0.2416, 0, 0]], "relaxed_in": "r²SCAN", "starting_structure": "a calculated one from the Alexandria database"}, "ground_state": {"method": "r²SCAN", "program": "dft", "energy_above_hull_meV_per_atom": 50, "band_gap_eV": 1.0, "band_gap_with_spin_orbit_eV": 0.76, "magnetic_order": "ferromagnetic"}, "notes_on_the_results": {"notes": ["Both edges belong to the majority spin.", "HSE06 with spin–orbit coupling isn't set up here for magnets. The change that the coupling makes in r²SCAN would leave a gap of 2.61 eV, but what it does to this partly filled shell there needn't hold in HSE06.", "The remaining notes are on the crystal's structure and ground state.", "The ground state's moments on plutonium are the spins alone, without the orbital moments that spin–orbit coupling brings. The real moments on plutonium, and their order, may be quite different, or they may vanish.", "A distortion to a lower symmetry strains the crystal by up to 0.5% and shifts atoms by up to 0.01 Å, which is averaged out in the structure that is given."]}, "run_times": {"this_property": ["HSE06 single point with band energies, 2 runs (10 atoms, 48 k-points, bands at 3 k-points, spin-polarised): 2.2 to 3.1 min each on 16 vCPUs (Intel Xeon).", "PBEsol+U single point, 2 runs (10 atoms, 16 k-points, spin-polarised): 10 s each on 4 vCPUs (Intel Xeon).", "PBEsol+U search for the lowest filling of the orbitals (10 atoms, 16 k-points, spin-polarised, light settings): 72 s on 4 vCPUs (Intel Xeon).", "Together these used 91 vCPU-minutes."]}}